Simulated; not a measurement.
{"fragment": "Ni(CO)4", "formula": "NiC4O4", "covered_by": "Ni*, 24 in the cell, or 22.9 a nm²", "face": "δ-Ni₂Si(100)", "about": "Part of a network of reactions for the thermal atomic layer deposition of Ni2Si on itself. The slab was cut from the crystal at rev-vdW-DF2's lattice (a = 5.016, b = 3.715, c = 7.040 Å), and is 6.9 Å thick, with its lowest 44% of atoms held and Ni outermost. In rev-vdW-DF2 it had the lowest surface energy, by only 1 to 3%, of 57 endings of 9 low-index faces that aren't polar, each in its smallest cell, at chemical potentials midway between those of the film's equilibria with its two neighbouring solids. In rev-vdW-DF2's tests of this slab with Cl, CO and an adatom, a finer k-mesh than the energies' moved an energy of adsorption by up to 0.007 eV (0.5%), a wider cell (where the site was the same) by 0.009 eV (0.7%), and more held layers by 0.07 eV (5.0%), where the percentages are of those energies' mean size. The film is taken to be this form of the crystal, though it may grow in another, or be amorphous.", "method": "Plane-wave PAW DFT in our DFT code. rev-vdW-DF2 made the structures and vibrations, from starts that learned potentials proposed, and r²SCAN+rVV10, optB88-vdW and RPBE are single points on those structures. optB88-vdW is close kin to rev-vdW-DF2, so their agreement shows little. RPBE has no dispersion, so it binds large fragments too weakly, to the slab and to each other. A star marks what is adsorbed. Energies are electronic, with no zero-point energy unless they say so. PET-MAD ran with D3 dispersion. The slab is Ni48Si24, with its lowest 32 atoms held, in a cell of 1.05 nm² by 27.5 Å, with a dipole correction. Its k-mesh is 2×2 shifted for structures and 3×3 for energies, which are extrapolated from a Gaussian smearing of 0.2 eV. Each energy had a search for lower electronic states. rev-vdW-DF2's also tested for a magnet, and the other methods have spin only where it found one. In a bond or a structure the slab's atoms are marked (s) and the layer's (l), and z is from the slab's highest atom under the layer alone. Atoms count as bonded within 1.22 times the sum of their covalent radii plus 0.1 Å, and hollows of different stacking aren't told apart. Wavenumbers are with the slab held still, so by the reduced mass the stretch of a bond to one of its atoms is too low, by up to about half where that atom is much the lighter. The layer is held still too, so the stretch of a heavy atom's bond to one of its light atoms can be several times too low. The layer serves as the surface. Its atoms stay near their places in the lowest arrangement found in which all touch the slab, and none of the slab's moves by over about 1.8 Å. Each energy is taken against that layer alone. Whatever the equation names is added to the whole layer. Whether such a layer would form, or last at a process's temperature, isn't tested here.", "the_layer_alone_in_rev-vdW-DF2": {"copies_by_their_bonds": {"Ni to 1 Ni": 8, "Ni to 3 Ni and 2 Si": 4, "Ni to 3 Ni": 4, "Ni to 1 Ni and 1 Si": 4, "Ni to 4 Ni and 1 Si": 4}, "contacts_of_bonding_length_between_copies": {"Ni–Ni": 72}}, "known_errors": ["Against 9 binding energies of H, O and small molecules on Ru, Rh and Ir, derived from measurements, the mean absolute error was 0.33 eV (29% of the mean size) in rev-vdW-DF2, 0.49 (43%) in r²SCAN+rVV10, 0.33 (29%) in optB88-vdW and 0.29 (25%) in RPBE. In rev-vdW-DF2, all of them were too strong. RPBE's error is mostly that of NH₃ and two alkanes, which it binds too weakly or not at all. In rev-vdW-DF2, 7 differences between them of over 0.2 eV (0.61 on average) were 25% off, and 100% had the right sign. So rev-vdW-DF2 missed our pass mark (0.2 eV and 25%, with differences under 50% off and 85% right in sign). Trends between faces are barely tested. No measured case had a halogen, a precursor or a large ligand, or was on Mo or a compound.", "In all 26 whole reactions that were checked against tabulated enthalpies (of metal halides, carbonyls and RuO₄), all four methods put the way from the gaseous precursor to the film too far uphill, by a mean 1.6 to 1.9 eV a molecule (47% to 57% of the mean size). Their spread doesn't show this error, and how it's shared among the steps is unknown.", "That check is of clean faces. Among spectators only two values were checked, water's binding among O on Ru and CO's barrier to burning among O on Rh (with 0.44 of a layer, against the measured 0.5), and the mean absolute error was 0.18 eV (20% of the mean size) in rev-vdW-DF2, 0.33 (37%) in r²SCAN+rVV10, 0.18 (21%) in optB88-vdW and 0.27 (30%) in RPBE. These are too few for a pass.", "A lower arrangement may exist. A fragment that is no step's reactant has seldom had such a start.", "Of 161 random states and tops on covered faces, a search twice as long from another seed found one lower by over 0.1 eV for 29 (18%), by 1.12 eV at most, and only a higher one for 25. It found one for 1 of the 2 that had none.", "In 14 random cases with no spin in the narrower cells, VASP's r²SCAN+rVV10 gave the saddles' heights over their two ends within 0.008 eV of this program's on average (1.0% of their mean size), and 0.04 eV at worst."], "search": "The learned potential PET-MAD relaxed 112 starts, and then 96 changes to the lowest. The starts brought the free molecule down onto the layer, and as that could bond its centre to the surface, 72 more were docked. Another learned potential relaxed the lowest again, with more starts. DFT relaxed 5 of the proposed structures.", "reaction": "Ni(CO)4(g) → Ni(CO)4*", "its_energy_eV": {"covered": {"rev-vdW-DF2": -2.95, "r²SCAN+rVV10": -3.35, "optB88-vdW": -2.87, "RPBE": -1.05, "range": "2.30 eV, 90% of their mean size (0.48 eV without RPBE)", "signs": "agree"}}, "in_rev-vdW-DF2": {"bonded": "Ni to 2 Ni; C to 2 Ni (×3); O to 1 Ni (×3)", "bonds_to_the_slab_Å": {"Ni1–Ni(l)": [2.33, 2.41], "C4–Ni(l)": [1.86, 2.12], "O5–Ni(l)": [2.08], "C6–Ni(l)": [1.87, 1.91], "O7–Ni(l)": [2.03], "C8–Ni(l)": [1.87, 1.91], "O9–Ni(l)": [2.02]}, "own_bonds_Å": {"Ni1–C2": 1.77, "C2–O3": 1.15, "Ni1–C4": 1.88, "C4–O5": 1.21, "Ni1–C6": 2.07, "C6–O7": 1.23, "Ni1–C8": 2.05, "C8–O9": 1.23}, "bader_charge_e": -1.2, "bader_charges_e": {"Ni1": 0.51, "C2": 0.98, "O3": -1.09, "C4": 0.61, "O5": -1.08, "C6": 0.51, "O7": -1.07, "C8": 0.51, "O9": -1.07}, "work_function_eV": {"the_layer_alone": 4.95, "with_it": 5.4}, "moment_of_the_cell_μB": {"the_layer_alone": 10.81, "with_it": 7.9}, "wavenumbers_cm-1": "33 44 53 85 136 142 146 192 246 262 267 277 282 340 351 361 373 393 412 438 465 484 509 1480 1490 1638 2056", "structure_Å": "Ni1 0.00 0.00 3.95; C2 -0.02 -0.03 5.72; O3 -0.03 -0.05 6.87; C4 -1.27 -1.30 3.43; O5 -2.03 -2.07 3.97; C6 -0.33 1.96 3.37; O7 -0.74 2.90 4.05; C8 1.96 -0.20 3.38; O9 2.94 -0.56 4.05; Ni(l) -0.70 -0.72 1.76; Ni(l) 1.25 1.33 2.50; Ni(l) -2.28 -2.39 1.94; Ni(l) -1.08 1.54 1.72; Ni(l) -1.68 3.77 2.48; Ni(l) 1.58 -0.98 1.72; Ni(l) 3.84 -1.46 2.48"}, "notes": ["So that value says nothing of the layer's effect, and isn't given."], "doubts": ["Some of these results are doubtful; see the notes after them."], "notes_on_the_results": {"doubts": ["Ni(CO)4* has a moment in r²SCAN+rVV10 that differs from rev-vdW-DF2's by over 2 μB, so that energy may include the slab's own magnetism.", "On PET-MAD 63 of 112 starts of Ni(CO)4* broke up, so it may split as it lands. Its state is only the lowest that stayed whole.", "The layer alone has a moment in r²SCAN+rVV10 that differs from rev-vdW-DF2's by over 2 μB, so that energy may include the slab's own magnetism."]}, "run_times": ["a search for a fragment's layers with the learned potential PET-MAD (97 atoms): 2,556 s on 16 vCPUs (AMD EPYC).", "anneals by molecular dynamics, and relaxations with a learned potential, and not DFT (96 atoms): 114 s on one shared H100.", "relaxations with a learned potential, and not DFT, 2 runs (96 to 105 atoms): 1 to 42 s each on one shared H100.", "rev-vdW-DF2 relaxation of a slab in our DFT code, 10 runs (96 to 105 atoms): 228 to 1,029 s each on 16 vCPUs (AMD EPYC, Intel Xeon).", "rev-vdW-DF2 single point on a slab in our DFT code, with a search for lower electronic states, 3 runs (96 atoms): 281 to 377 s each on 16 vCPUs (AMD EPYC, Intel Xeon).", "a search for a fragment's poses with the learned potential PET-MAD (105 atoms): 1,978 s on 16 vCPUs (AMD EPYC).", "r²SCAN+rVV10 single point on a slab in our DFT code, with a search for lower electronic states (96 atoms): 3,176 s on 16 vCPUs (Intel Xeon).", "optB88-vdW single point on a slab in our DFT code, with a search for lower electronic states (96 atoms): 814 s on 16 vCPUs (Intel Xeon).", "RPBE single point on a slab in our DFT code, with a search for lower electronic states (96 atoms): 301 s on 16 vCPUs (Intel Xeon).", "rev-vdW-DF2 single point on a slab in our DFT code, with a search for lower electronic states (105 atoms): 172 s on 32 vCPUs (AMD EPYC).", "rev-vdW-DF2 force constants of an adsorbate by finite differences in our DFT code, 2 runs (105 atoms): 1,192 to 2,030 s each on 16 vCPUs (AMD EPYC, Intel Xeon).", "r²SCAN+rVV10 single point on a slab in our DFT code, with a search for lower electronic states (105 atoms): 3,386 s on 32 vCPUs (Intel Xeon).", "optB88-vdW single point on a slab in our DFT code, with a search for lower electronic states (105 atoms): 198 s on 32 vCPUs (AMD EPYC).", "RPBE single point on a slab in our DFT code, with a search for lower electronic states (105 atoms): 219 s on 32 vCPUs (AMD EPYC)."]}